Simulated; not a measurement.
{"formula": "Nb", "space_group": "Im-3m", "property": "sound speeds, the Debye temperature, and rough estimates of the thermal conductivity", "method": {"name": "Christoffel's equation for sound, starting from the crystal as relaxed in vdW-DF3-opt2", "program": "VASP 6.6.1", "run_in": "vdW-DF3-opt2", "by_quantity": ["Debye temperature, longitudinal speed of sound, transverse speed of sound: vdW-DF3-opt2, from the elastic constants"], "in_general": "The elastic constants, from strained cells in the ground state's own method, give the speeds and the Debye temperature. Cahill's model gives the conductivity of a glass, and Slack's formula a rough one for the crystal, with no scattering calculated and the anharmonicity guessed from Poisson's ratio. In our test on 51 measured crystals, with r²SCAN's elastic constants, Slack's was typically off by a factor of 2.6, either way. The ground state's own program gives the stresses. Our own scripts fit the elastic constants to them, and apply the published formulas."}, "structure": {"cell": {"a": 3.288}, "sites": [["Nb", "2a", 0, 0, 0]], "relaxed_in": "vdW-DF3-opt2", "starting_structure": "a measured one from the Crystallography Open Database"}, "values": {"longitudinal_sound_speed_of_a_polycrystal_in_km/s": 4.95, "shear_sound_speed_of_a_polycrystal_in_km/s": 1.69, "Debye_mean_of_the_sound_speeds_in_km/s": 1.84, "highest_sound_speed_in_any_direction_in_km/s": 5.41, "lowest_sound_speed_in_any_direction_in_km/s": 1.24, "acoustic_impedance_of_a_polycrystal_in_MRayl": 43.0, "Debye_temperature_from_the_elastic_constants_in_K": 210, "least_lattice_thermal_conductivity_at_300_K_by_Cahill's_model_in_W/(m_K)": 0.62, "lattice_thermal_conductivity_at_300_K_by_Slack's_formula_in_W/(m_K)": null}, "notes_on_the_results": {"notes": ["Sound, from the elastic constants by VASP's vdW-DF3-opt2: in a polycrystal 4.95 km/s lengthwise and 1.69 in shear, from a bulk modulus of 179 GPa, a shear modulus of 24.9 GPa and a density of 8.68 g/cm³. Its acoustic impedance is 43.0 MRayl.", "The three waves' speeds in km/s are 5.41, 1.24 and 1.24 along a. Over all directions they range from 1.24 to 5.41.", "Debye temperature: 210 K, from a mean speed of 1.84 km/s, which is over the single crystal's directions and weights the slowest waves most.", "Cahill's model gives 0.62 W/(m K) at 300 K for the conductivity that its lattice would have as a glass, which is roughly the least that it could have.", "In vdW-DF3-opt2 it is a metal, whose electrons carry and scatter heat, so Slack's estimate is left out."]}, "run_times": {"this_calculation": ["The learned potential PET-OMat, finite-difference Hessian to precondition DFT's relaxation, 2 runs (1 atom): 1 s each on 4 vCPUs (AMD EPYC).", "VASP, vdW-DF3-opt2 relaxation in a fixed cell for the elastic constants, 2 runs (1 atom, 29×29×29 k-mesh, 1 step): 2.1 min each on 16 vCPUs (AMD EPYC).", "Together these used 67 vCPU-minutes."]}}